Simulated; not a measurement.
{"material": "an amorphous solid of 70.0% TeO₂, 20.0% WO₃, 10.0% La₂O₃ by moles", "nominal_atomic_percent": {"La": 5.88, "O": 67.65, "Te": 20.59, "W": 5.88}, "how_its_cells_were_made": "The learned potential PET-MAD-S 1.6 cooled 6 melts of about 102 atoms (starting temperature 2700 to 3000 K) at 60 to 67 K/ps, with its pressure corrected to DFT's, to 45% of their starting temperature, and then to 300 K in a few ps. VASP, in r²SCAN+rVV10 without spin, then relaxed each glass's atoms and volume at 0 K. Springs kept the hot anions from pairing. So fast a quench leaves more disorder than a real glass has, and the composition may really crystallise or unmix.", "cell": "Number 1 of 6. One cell's values scatter about the glass's.", "atoms_in_the_cell": {"La": 6, "O": 69, "Te": 21, "W": 6}, "structure": {"method": "A learned potential's quench, last relaxed in r²SCAN+rVV10 by our DFT code.", "cubic_cell_side_angstrom": 11.689, "positions_angstrom": {"La": [[9.34, 10.44, 1.04], [10.04, 3.88, 3.99], [1.46, 6.86, 4.66], [1.34, 2.27, 7.79], [7.76, 7.51, 10.34], [5.93, 0.7, 5.57]], "O": [[6.13, 3.64, 0.83], [6.18, 7.24, 3.72], [0.02, 10.38, 2.14], [3.15, 7.12, 6.49], [6.24, 6.9, 8.29], [5.75, 4.69, 3.26], [10.18, 5.64, 6.04], [2.72, 6.55, 0.15], [9.6, 8.14, 1.95], [8.17, 8.67, 8.13], [0.77, 4.94, 11.03], [1.23, 5.29, 2.12], [8.86, 0.52, 10.91], [11.02, 8.35, 4.71], [4.56, 9.35, 7.23], [1.81, 9.21, 0.12], [9.48, 0.68, 2.73], [3.36, 3.43, 8.06], [8.99, 9.91, 3.59], [2.3, 0.39, 0.26], [3.73, 4.4, 1.47], [0.2, 4.38, 8.15], [0.81, 0.85, 9.63], [11.19, 11.24, 11.38], [9.23, 6.25, 0.07], [5.76, 4.25, 9.07], [0.57, 7.13, 7.25], [0.91, 4.5, 4.95], [1.79, 1.94, 5.44], [5.44, 1.95, 10.6], [3.65, 3.75, 10.73], [10.26, 11.17, 8.75], [7.97, 5.1, 4.88], [4.62, 2.98, 5.21], [1.22, 7.91, 2.56], [9.81, 8.98, 10.49], [10.32, 6.14, 3.16], [5.69, 1.23, 3.17], [10.9, 2.32, 11.25], [6.67, 8.63, 5.85], [10.17, 2.12, 8.7], [6.5, 11.51, 1.1], [5.97, 9.23, 9.49], [8.45, 4.14, 7.62], [10.6, 4.46, 1.16], [3.31, 1.22, 9.27], [2.35, 1.12, 2.78], [1.76, 11.59, 7.05], [7.3, 9.43, 11.67], [6.77, 10.95, 7.47], [3.55, 6.22, 3.73], [5.99, 5.07, 6.38], [10.21, 2.49, 6.0], [3.82, 11.48, 5.01], [8.36, 0.22, 5.41], [0.31, 2.64, 3.15], [6.03, 10.3, 3.74], [0.65, 9.28, 9.46], [1.75, 2.92, 0.78], [7.26, 2.66, 5.06], [4.41, 10.67, 11.26], [8.33, 3.56, 2.47], [9.95, 6.47, 8.81], [5.67, 1.83, 7.76], [4.36, 8.5, 2.57], [8.45, 3.52, 11.28], [3.09, 7.97, 9.54], [2.19, 9.35, 5.42], [5.71, 6.38, 10.87]], "Te": [[4.87, 5.99, 9.28], [2.42, 11.49, 10.17], [0.97, 1.38, 1.54], [1.95, 3.18, 4.04], [5.15, 8.69, 4.46], [9.8, 11.49, 4.34], [10.27, 4.14, 11.0], [6.21, 10.77, 10.8], [7.69, 2.57, 1.08], [4.42, 2.79, 0.48], [1.97, 11.36, 5.22], [1.59, 7.74, 10.59], [5.08, 11.39, 2.35], [10.67, 6.53, 1.28], [10.55, 9.27, 8.81], [7.82, 5.73, 6.63], [4.84, 6.5, 2.43], [9.42, 7.95, 3.92], [8.91, 2.24, 7.29], [2.76, 8.74, 7.29], [1.69, 9.6, 2.04]], "W": [[10.51, 0.71, 10.24], [11.09, 5.85, 7.59], [6.51, 9.24, 7.65], [2.04, 4.86, 0.64], [6.04, 3.97, 4.86], [4.72, 2.68, 8.98]]}}, "density": {"method": "The volume that VASP's r²SCAN+rVV10 gave after the learned potential's quench.", "known_error": "It was 4% from the measured density (root mean square) in 45 oxide glasses and dense films.", "g_per_cm3": 5.95}, "thermal_conductivity": {"method": "Calculated by the harmonic theory of Allen and Feldman, in r²SCAN+rVV10 without spin, by our plane-wave PAW DFT code. That relaxed the cell's atoms again at its volume, to 0.003 eV/Å, and found its force constants by perturbation theory, at 500 eV and Γ. They were interpolated to 4×4×4 wavevectors, with the long-ranged forces of the Born charges. A mode's diffusivity sums its couplings to the others by the heat flux, and we gave that sum's delta function a Gaussian's standard deviation of 0.9 meV, which is four spacings of the lower half of the modes. The modes have Bose–Einstein statistics, and the structure is frozen at every temperature. Anharmonicity, the long free paths of sound waves, any electrons' heat and a film's interfaces are left out.", "known_error": "It usually reads low, and it failed its check on films. For about 55 bulk oxide glasses at room temperature, it gave a median 0.8 of the measured value, and 0.65 to 1.1 for eight in ten. About a quarter of those were measured as diffusivities, which we multiplied by our own heat capacities. For 19 oxide and nitride films the median was 0.8 too, but that range was 0.5 to 1.6, and it predicted the changes between one laboratory's films no better than assuming none. In–Zn and In–Ga–Zn oxides read 0.45 to 0.75, and no oxide of Hf or Zr could be checked. Other temperatures are nearly unchecked, and the cold values can be much lower still, as Si₃N₄'s was at 100 K.", "at_300_k_w_per_m_k": 0.476, "along_x_y_and_z_at_300_k_w_per_m_k": [0.419, 0.547, 0.462], "by_temperature_w_per_m_k": {"100 K": 0.294, "150 K": 0.366, "200 K": 0.415, "250 K": 0.45, "300 K": 0.476, "400 K": 0.51, "500 K": 0.529, "600 K": 0.541}}, "dielectric_response": {"method": "Perturbation theory in r²SCAN+rVV10 by our DFT code, on a shifted 2×2×2 mesh, with the ions' part from the harmonic modes at Γ. One soft mode can dominate that part in a cell.", "known_error": "These weren't themselves checked against measurements. In 356 oxide cells both constants were a median 2% above those of a method in VASP, whose static constant erred by about 25% against measured oxides. That one was 1.6 to 1.8 times too high for five of nine films with much La or Zr, and only 0.4 to 0.6 of the four highest measured constants, those of Nb₂O₅, SrTa₂O₆, LaLuO₃ and a bismuth borate.", "electronic_dielectric_constant": 4.3, "static_dielectric_constant": 24.9, "mean_born_charges_e": {"La": 4.52, "O": -2.15, "Te": 4.12, "W": 5.76}}, "run_times": ["r²SCAN+rVV10 relaxation, perturbation theory with a field and Allen–Feldman sums in our DFT code (102 atoms): 810 s on 16 vCPUs (AMD EPYC)."]}